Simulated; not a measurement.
{"material": "amorphous SiO₂/largely crystalline HfO₂ with an oxide layer of 75% Ta and 25% Sc", "family": "dipole layers between amorphous silica and largely crystalline hafnia", "design": {"dopant": "Sc", "codopant": "Ta", "share": 75}, "added_cations_1e14_per_cm2": {"Sc": 1.81, "Ta": 5.44}, "method": "Learned potentials made this structure. NEP89 quenched the two films, and PET-MAD relaxed them, and then, with every mass set to 25 u, melted the middle of the stack at 5000 K, held it at 3200 K for 4.5 ps, cooled it to 1400 K in 9 ps and then to 100 K, and relaxed it. r²SCAN at 500 eV (PAW, Γ point, dipole correction) then relaxed it for up to 12 steps, towards 0.12 eV/Å. Atoms tagged 0 stayed where the potentials put them, and those tagged 2 moved as one body. The undoped stacks' and crystalline oxides' values were calculated beforehand in the DFT code, with the same PAW files. A threshold shift is the vacuum step of a blank, which is the same stack with a layer of HfO₂, less this stack's.", "check_against_measurements": "This method missed its check: for six elements, differences between mean shifts were 0.32 V off, where 0.25 was allowed and predicting no change gives 0.44. That supports a large change's direction, and not its size. The other quantities are unchecked. Measured with Sc alone, in other stacks: −0.05 V for a whole film of its oxide, with fixed charge taken out (Adachi et al., ECS Transactions 11(4), 157, 2007).", "limits": "There is no silicon channel, gate metal or fixed charge, and the layer was put at the interface by hand. The potentials have no explicit long-range electrostatics. PET-MAD's energies favour large dipoles more than r²SCAN's do, so it probably exaggerates differences between layers. The slab's free faces can set its gap. The melt's height is fixed by an assumed volume for each oxide, which the added thickness mostly repeats.", "note": "This is one small glass. Its step scatters from glass to glass by 0.6 to 1.2 V, depending on the layer, so only the mean of many is a prediction. A state's shares are as the DFT code divides it among the atoms, and another division would give other shares.", "zero_of_the_shifts": "The blank only adds HfO₂ to HfO₂, which should shift nothing, yet its vacuum step lies 0.26 ± 0.05 V from that of the stack with no layer, for an unknown cause. So the zero of these shifts is unsure by about that much, and those from the blank were mostly more negative than the measured ones. This layer's mean shift is negative from the blank and positive from the stack with no layer, so the calculation doesn't show which way it moves a threshold.", "threshold_shift_of_all_cells_V": {"mean": -0.075, "standard_error": 0.071, "cells": 124, "mean_from_the_stack_with_no_layer": 0.193}, "r2SCAN": {"vacuum_step_hafnia_less_silica_eV": -0.906, "slab_gap_eV": 3.715, "highest_filled_state_shares": {"O": 0.95, "Si": 0.0, "Hf": 0.04, "Ta": 0.0, "Sc": 0.0}, "lowest_empty_state_shares": {"O": 0.33, "Si": 0.0, "Hf": 0.04, "Ta": 0.62, "Sc": 0.01}, "threshold_shift_V": -0.1, "largest_force_left_eV_per_angstrom": 0.254, "dopants": {"Sc": {"effective_coordination_number": 4.86, "oxygen_bond_angstrom": 2.074, "share_of_its_oxygens_on_Si": 0.0, "share_of_its_oxygens_on_Hf": 0.9}, "Ta": {"effective_coordination_number": 4.74, "oxygen_bond_angstrom": 1.917, "share_of_its_oxygens_on_Si": 0.33, "share_of_its_oxygens_on_Hf": 0.42}}, "Si_O_Si_bridges": 44, "oxygens_on_one_Si": 8, "O_O_bonds": 0}, "structure_from_the_learned_potentials": {"cell_angstrom": [10.5, 10.5, 29.0], "elements": "O Si O Si O O O O O O Si O Si O O O O Si O Si O O O Si O O Si O O O O Si Si Si O O Si O Si O O O O O O O Si Si Si O Si O Si Si O Si O O O O Si O Si Si O O O O O O Si O O Hf O O Hf Hf Hf Hf O Hf O O Hf O Hf Hf Hf Hf O Hf O O O Hf O O Hf Hf O O O O O O O O O O O Hf Hf O O O O O Hf O Hf Hf O Hf Hf O O O Hf O O O O O O O Hf O O O O O O O O O O Ta O O O O O Ta Sc O Sc O Ta O O Ta O Ta O Ta O O O O", "tags": "01110011101001001010010001100110000011100011000111010000011110111111101121121222211212222111122112211222212212121121222121121112222112111112121111111111111111111111111111", "positions_angstrom": [[3.092, 1.121, 7.396], [10.227, 8.761, 11.246], [5.504, 6.052, 9.314], [4.581, 8.396, 12.108], [2.183, 6.984, 5.605], [3.866, 6.94, 7.645], [1.535, 2.214, 9.367], [10.097, 8.257, 9.703], [2.564, 1.018, 11.44], [9.058, 6.115, 8.314], [2.417, 10.003, 10.806], [5.565, 9.463, 7.238], [1.804, 0.98, 8.361], [0.014, 5.844, 10.357], [3.583, 2.873, 5.582], [0.832, 9.074, 6.243], [8.434, 1.411, 10.074], [8.568, 6.41, 6.804], [2.019, 10.147, 9.248], [7.041, 9.083, 7.799], [3.903, 4.361, 7.879], [9.875, 7.69, 12.375], [1.005, 6.893, 7.916], [4.42, 4.039, 6.365], [9.868, 6.897, 5.914], [5.705, 7.45, 11.478], [5.63, 3.181, 11.288], [9.535, 0.22, 5.235], [8.294, 2.97, 7.864], [0.063, 1.706, 11.594], [3.758, 9.141, 10.921], [8.001, 0.454, 5.768], [0.483, 0.132, 5.97], [3.167, 1.306, 5.791], [6.786, 10.088, 5.03], [8.024, 4.979, 6.181], [3.022, 4.686, 11.346], [7.831, 6.291, 10.676], [9.102, 5.33, 11.031], [7.524, 7.674, 7.045], [7.779, 2.079, 5.589], [0.487, 0.898, 7.417], [6.89, 8.488, 9.331], [9.398, 5.234, 12.642], [7.997, 10.326, 7.297], [5.934, 3.531, 6.571], [3.774, 6.914, 6.001], [8.038, 2.859, 9.48], [1.474, 2.187, 10.99], [1.23, 9.239, 11.569], [7.532, 3.424, 6.513], [4.232, 3.753, 10.813], [3.947, 5.738, 8.752], [5.308, 9.598, 5.64], [4.627, 8.132, 5.289], [0.841, 7.464, 6.392], [4.285, 0.281, 5.223], [6.495, 3.086, 9.937], [5.326, 1.78, 12.043], [9.174, 9.936, 11.46], [9.099, 1.032, 11.502], [4.343, 5.45, 5.537], [10.352, 6.787, 9.057], [6.499, 7.067, 10.119], [8.896, 3.881, 10.379], [3.319, 5.189, 12.832], [1.744, 3.685, 11.482], [2.94, 5.731, 10.048], [8.275, 1.379, 12.864], [1.712, 0.873, 5.158], [10.097, 6.491, 13.422], [6.264, 4.115, 12.508], [3.723, 3.161, 21.963], [6.616, 8.32, 18.608], [2.154, 3.485, 18.269], [8.924, 8.408, 23.918], [1.29, 8.399, 18.677], [10.22, 3.156, 23.546], [2.309, 8.409, 22.445], [4.972, 3.157, 23.548], [6.444, 10.157, 22.156], [6.708, 1.24, 18.478], [2.307, 1.364, 16.746], [8.973, 6.656, 21.96], [9.348, 10.206, 19.939], [8.923, 1.41, 23.918], [10.22, 6.656, 23.546], [10.222, 10.156, 23.547], [7.558, 1.407, 22.442], [1.086, 5.198, 17.681], [2.543, 8.425, 20.304], [3.815, 3.308, 19.78], [5.097, 4.877, 20.099], [8.972, 10.156, 21.961], [3.675, 8.41, 23.921], [3.884, 6.633, 19.83], [9.998, 4.746, 16.455], [3.674, 4.914, 23.922], [2.308, 4.91, 22.446], [2.524, 9.831, 16.07], [9.253, 6.902, 14.762], [0.865, 4.907, 23.968], [3.674, 1.41, 23.92], [8.924, 4.909, 23.919], [1.195, 6.659, 22.157], [0.32, 10.228, 18.494], [8.974, 3.157, 21.96], [6.117, 8.406, 23.966], [10.312, 4.943, 19.35], [6.446, 3.156, 22.157], [10.054, 2.584, 17.927], [4.972, 10.156, 23.547], [1.221, 1.531, 18.551], [7.797, 8.326, 20.311], [6.116, 1.407, 23.969], [7.752, 6.513, 18.448], [1.195, 3.157, 22.159], [1.195, 10.159, 22.158], [7.559, 4.907, 22.442], [7.807, 1.531, 20.23], [2.307, 1.408, 22.446], [9.11, 6.58, 19.849], [3.63, 7.69, 13.162], [7.558, 8.408, 22.443], [4.079, 10.157, 19.731], [2.642, 4.926, 20.378], [5.083, 8.448, 20.076], [3.723, 10.158, 21.962], [4.971, 6.656, 23.546], [6.444, 6.657, 22.156], [3.724, 6.66, 21.962], [7.894, 4.861, 20.371], [10.366, 7.18, 17.602], [0.866, 8.407, 23.97], [7.679, 3.36, 18.236], [2.582, 1.397, 20.081], [9.123, 3.198, 19.834], [4.605, 2.824, 14.7], [10.313, 8.298, 20.051], [0.866, 1.406, 23.97], [5.496, 10.11, 18.144], [6.116, 4.906, 23.968], [2.876, 9.647, 18.074], [5.098, 1.51, 19.78], [7.952, 10.161, 18.569], [5.25, 6.724, 18.274], [6.34, 0.727, 14.689], [9.458, 8.19, 16.1], [1.126, 6.375, 13.908], [4.799, 3.417, 17.86], [3.339, 0.222, 14.444], [2.332, 6.639, 18.381], [2.993, 7.869, 15.636], [8.856, 3.292, 16.537], [3.336, 3.173, 16.52], [5.354, 9.622, 12.85], [6.369, 5.017, 18.628], [0.696, 9.181, 16.164], [5.783, 4.228, 14.346], [7.271, 4.049, 15.457], [9.571, 2.274, 15.091], [2.973, 6.392, 14.472], [4.881, 5.71, 14.902], [4.897, 0.76, 13.581], [2.433, 4.964, 15.973], [8.273, 0.899, 14.752], [9.054, 9.768, 14.876], [10.359, 1.553, 20.187], [7.732, 1.471, 16.57], [7.8, 8.372, 16.772]]}, "structure_after_r2SCAN": {"cell_angstrom": [10.5, 10.5, 29.0], "elements": "O Si O Si O O O O O O Si O Si O O O O Si O Si O O O Si O O Si O O O O Si Si Si O O Si O Si O O O O O O O Si Si Si O Si O Si Si O Si O O O O Si O Si Si O O O O O O Si O O Hf O O Hf Hf Hf Hf O Hf O O Hf O Hf Hf Hf Hf O Hf O O O Hf O O Hf Hf O O O O O O O O O O O Hf Hf O O O O O Hf O Hf Hf O Hf Hf O O O Hf O O O O O O O Hf O O O O O O O O O O Ta O O O O O Ta Sc O Sc O Ta O O Ta O Ta O Ta O O O O", "tags": "01110011101001001010010001100110000011100011000111010000011110111111101121121222211212222111122112211222212212121121222121121112222112111112121111111111111111111111111111", "positions_angstrom": [[3.092, 1.121, 7.396], [10.273, 8.784, 11.214], [5.521, 6.03, 9.285], [4.573, 8.386, 12.05], [2.183, 6.984, 5.605], [3.866, 6.94, 7.645], [1.536, 2.23, 9.358], [10.133, 8.254, 9.684], [2.564, 1.051, 11.419], [9.058, 6.115, 8.314], [2.447, 10.036, 10.79], [5.565, 9.463, 7.238], [1.804, 0.98, 8.361], [-0.001, 5.783, 10.317], [3.583, 2.873, 5.582], [0.832, 9.074, 6.243], [8.497, 1.372, 9.976], [8.568, 6.41, 6.804], [2.022, 10.15, 9.239], [7.041, 9.083, 7.799], [3.903, 4.361, 7.879], [9.92, 7.669, 12.277], [1.005, 6.893, 7.916], [4.42, 4.039, 6.365], [9.868, 6.897, 5.914], [5.697, 7.433, 11.44], [5.592, 3.086, 11.093], [9.535, 0.22, 5.235], [8.294, 2.97, 7.864], [0.06, 1.747, 11.578], [3.822, 9.23, 10.88], [8.001, 0.454, 5.768], [0.483, 0.132, 5.97], [3.167, 1.306, 5.791], [6.786, 10.088, 5.03], [8.024, 4.979, 6.181], [3.106, 4.621, 11.329], [7.842, 6.309, 10.651], [9.079, 5.31, 11.013], [7.524, 7.674, 7.045], [7.779, 2.079, 5.589], [0.487, 0.898, 7.417], [6.89, 8.487, 9.324], [9.39, 5.232, 12.615], [7.997, 10.326, 7.297], [5.934, 3.531, 6.571], [3.774, 6.914, 6.001], [8.028, 2.816, 9.447], [1.476, 2.222, 10.984], [1.277, 9.255, 11.56], [7.532, 3.424, 6.513], [4.153, 3.591, 10.64], [3.947, 5.738, 8.752], [5.308, 9.598, 5.64], [4.627, 8.132, 5.289], [0.841, 7.464, 6.392], [4.285, 0.281, 5.223], [6.446, 2.942, 9.748], [5.367, 1.682, 11.87], [9.228, 9.96, 11.464], [9.11, 1.053, 11.436], [4.343, 5.45, 5.537], [10.353, 6.774, 9.055], [6.505, 7.057, 10.094], [8.794, 3.858, 10.401], [3.629, 5.037, 12.81], [1.768, 3.708, 11.527], [2.989, 5.728, 10.086], [8.183, 1.486, 12.694], [1.712, 0.873, 5.158], [10.103, 6.502, 13.356], [6.217, 4.13, 12.187], [3.381, 3.419, 21.516], [6.244, 8.605, 18.126], [2.134, 3.471, 17.917], [8.581, 8.665, 23.47], [0.874, 8.663, 18.286], [9.878, 3.414, 23.098], [1.967, 8.667, 21.997], [4.63, 3.415, 23.1], [6.102, 10.415, 21.708], [6.248, 1.556, 18.038], [1.949, 1.51, 16.265], [8.63, 6.914, 21.512], [8.916, 10.461, 19.47], [8.581, 1.667, 23.47], [9.878, 6.914, 23.098], [9.879, 10.414, 23.099], [7.215, 1.665, 21.994], [0.993, 5.152, 17.652], [2.236, 8.65, 19.874], [3.618, 3.422, 19.41], [4.734, 5.086, 19.616], [8.63, 10.413, 21.513], [3.332, 8.668, 23.474], [3.526, 6.871, 19.365], [10.01, 5.1, 16.212], [3.332, 5.171, 23.474], [1.966, 5.168, 21.998], [2.332, 9.97, 15.792], [9.169, 7.028, 14.588], [0.522, 5.165, 23.52], [3.332, 1.668, 23.473], [8.581, 5.166, 23.471], [0.853, 6.917, 21.709], [-0.176, 10.465, 17.979], [8.632, 3.415, 21.512], [5.775, 8.664, 23.518], [10.021, 5.259, 19.089], [6.103, 3.414, 21.709], [10.016, 3.038, 17.594], [4.629, 10.414, 23.099], [0.923, 1.643, 18.156], [7.461, 8.618, 19.85], [5.774, 1.664, 23.521], [7.349, 6.833, 18.035], [0.852, 3.415, 21.711], [0.853, 10.417, 21.71], [7.216, 5.165, 21.995], [7.458, 1.863, 19.715], [1.965, 1.666, 21.999], [8.77, 6.919, 19.403], [3.524, 7.615, 12.946], [7.215, 8.665, 21.995], [3.735, 10.375, 19.386], [2.243, 5.136, 19.814], [4.773, 8.686, 19.621], [3.381, 10.416, 21.515], [4.629, 6.914, 23.098], [6.102, 6.914, 21.708], [3.381, 6.918, 21.514], [7.543, 5.146, 19.926], [9.74, 7.586, 17.49], [0.523, 8.665, 23.522], [7.579, 3.858, 17.758], [2.242, 1.579, 19.734], [8.847, 3.478, 19.41], [4.585, 2.914, 14.454], [10.003, 8.64, 19.765], [0.523, 1.664, 23.522], [5.036, 10.44, 17.668], [5.774, 5.164, 23.52], [2.431, 10.016, 17.797], [4.802, 1.666, 19.565], [7.475, 10.398, 18.122], [4.858, 6.947, 17.835], [6.326, 0.789, 14.633], [9.142, 8.41, 15.841], [1.14, 6.337, 13.795], [4.767, 3.222, 17.504], [3.313, 0.336, 14.23], [1.911, 6.898, 17.951], [3.009, 8.021, 15.46], [8.739, 3.739, 16.136], [3.205, 3.156, 16.126], [5.361, 9.533, 12.894], [6.117, 5.302, 18.229], [0.619, 9.069, 15.981], [5.571, 4.42, 13.973], [7.168, 4.271, 14.971], [9.508, 2.605, 14.799], [2.974, 6.48, 14.45], [4.881, 5.915, 14.822], [4.937, 0.751, 13.456], [2.467, 5.031, 15.808], [8.248, 1.168, 14.608], [9.142, 10.093, 14.764], [10.014, 1.76, 19.738], [7.715, 1.86, 16.353], [7.382, 8.605, 16.237]]}, "run_times": ["melt and quench of 2 cells with the learned potential PET-MAD, 64 runs (170 atoms): 2,195 to 5,505 s each on 4 vCPUs (AMD EPYC, Intel Xeon).", "r²SCAN relaxation, 126 runs (170 atoms): 146 to 971 s each on 16 vCPUs (AMD EPYC, Intel Xeon).", "HSE06 single point, 4 runs (170 atoms): 446 to 531 s each on 16 vCPUs (AMD EPYC)."]}